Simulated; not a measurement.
{"formula": "CaLa2O2", "space_group": "I4/mmm", "property": "optical response and colour of a metal", "method": {"name": "r²SCAN+rVV10", "program": "dft", "known_error": "In our tests on 21 metals, its reflectance near 633 nm missed the measured one by 4 percentage points in the median, but by 19 to 28 in copper, TiN and AuAl₂, and in an earlier test by 38 in VN."}, "notes": ["The spectrum is that of independent particles, without local fields or spin–orbit coupling. The free electrons' damping isn't calculated, but taken as 0.1 eV. The transitions between bands are smeared by 0.1 eV, and their lifetimes, which would smooth peaks and dips, are left out.", "A reflectance is a flat surface's at normal incidence, and the colour is that of its mirror reflection in daylight. They and ε are means over polarisations. The film is free-standing and has that mean ε, and the sunlight is AM1.5G. The sphere is far smaller than the wavelength, and a value for a range is a mean over photon energy.", "These are the figures of the magnetic order that is given, and can change much with that order. The plasma energy and colour can be far off if the moments are false. r²SCAN+rVV10 misplaces the f levels of La, so the transitions from or to them are unreliable.", "The lowest plasmon is taken as the first energy at which ε₁ rises through zero with an ε₂ under 2, or under 5 if that zero is sharp. The strongest peak of energy loss can lie far higher.", "The remaining notes are on the crystal's structure and ground state.", "Without a U, r²SCAN+rVV10 can turn an insulating oxide or halide with moments into a metal.", "r²SCAN+rVV10 can give a metal moments that are too large, or that the real one lacks, and can choose the wrong order."], "values": {"unscreened_plasma_energy_of_free_electrons_eV": 2.72, "least_unscreened_plasma_energy_over_polarisations_eV": 1.6, "polarisation_of_plasmon_and_onset": "across c", "lowest_plasmon_eV": 2.25, "interband_onset_eV": null, "width_of_clear_window_above_plasmon_eV": 0.0, "reflectance_percent": {"450 nm": 13, "550 nm": 23, "633 nm": 36, "650 nm": 39}, "permittivity_at_633_nm": {"ε1": -1.2, "ε2": 3.3}, "interband_ε2": {"0.5 eV": 17, "0.75 eV": 19, "1 eV": 10, "1.25 eV": 7.4, "1.5 eV": 4.7, "2 eV": 3.1, "3 eV": 1.6, "5 eV": 2.7}, "plasmonic_quality_−ε1/ε2_at_633_nm": 0.35, "colour_CIELAB": {"L*": 57, "a*": 10, "b*": 23, "C*": 25}, "sunlight_absorbed_by_an_opaque_piece_percent": 58, "daylight_through_a_10_nm_film_percent": 76, "width_of_hyperbolic_range_eV": 0.0, "absorption_of_a_small_sphere_in_water_um2_per_um3": {"400 to 700 nm": 31, "700 to 1350 nm": 24}, "mean_interband_ε2_from_800_to_2500_nm": 12}, "structure": {"cell": {"a": 4.146, "c": 17.468}, "sites": [["Ca", "2a", 0, 0, 0], ["La", "4e", 0, 0, 0.3165], ["O", "4d", 0, 0.5, 0.25]], "relaxed_in": "r²SCAN+rVV10", "starting_structure": "a calculated one from the Alexandria database"}, "ground_state": {"method": "r²SCAN+rVV10", "program": "dft", "energy_above_hull_meV_per_atom": 123, "magnetic_order": "ferromagnetic"}, "notes_on_the_results": {"notes": ["The free electrons' plasma energy is 2.72 eV (3.1 across c and 1.6 along c). The plasmon is given for light polarised across c, where the crystal conducts best. With the transitions between bands, the lowest plasmon lies at 2.25 eV, where that polarisation's ε₁ rises through zero and ε₂, with the free electrons' part, is 1.8. By axis, the lowest plasmons are: 2.25 eV across c and 2.68 eV (a zero at 0.31 eV is too damped) along c.", "Up to 8 eV, the mean ε₂ of the transitions between bands has local peaks of 21 at 0.6 eV, 4.1 at 5.3 eV and 3.8 at 6.4 eV. For light polarised across c, the ε₂ of the transitions between bands is already over 1 at 0.3 eV, the lowest energy that is looked at, so no onset is given. It is over 1 at the plasmon, so no clear window, in which it would stay under 1, opens there.", "At 633 nm, depending on the polarisation, it reflects 35% across c and 39% along c, a contrast of 5 points by the unrounded values.", "Between 0.5 and 5 eV, a small sphere of it in water absorbs with its most prominent peak at 1.72 eV, where its cross-section for each volume is 49 μm² per μm³ and ε is −2.6 + 2.5i for the polarisation that absorbs most. The sphere's plasmon needs ε₁ near −3.5 and a small ε₂.", "From 0.31 eV to 1.23 eV, ε₁ is negative for one polarisation and positive for another, and that is the widest of several such stretches. But to count as hyperbolic it has to be larger in size than ε₂ in both, and no such range is 0.05 eV wide. Within that stretch it comes nearest at 0.42 eV, where ε is −38 + 30i across c and 10 + 15i along c."]}, "run_times": {"this_property": ["r²SCAN+rVV10 single point with independent-particle optics (5 atoms, 576 k-points, 71 empty bands, spin-polarised): 11 min on 4 vCPUs (AMD EPYC)."]}}